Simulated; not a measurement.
{"formula": "Cu2GaAlS4", "space_group": "I-42m", "property": "spin–orbit splittings at the band edges", "method": {"name": "r²SCAN with spin–orbit coupling", "program": "dft", "known_error": "In our tests on 11 semiconductors with no atom heavier than tellurium, r²SCAN's split-off energies were typically 5% under the measured ones (in Carrier and Wei, arXiv:cond-mat/0403409), while its gaps are usually too narrow, and its spin splittings have had only one test against measurement (Sakano et al., arXiv:1205.3005)."}, "notes": ["The bands, and so the gap, were made self-consistent with spin–orbit coupling, with no atom moved.", "The remaining notes are on the crystal's structure and ground state.", "r²SCAN puts Cu's and Ag's filled d levels too high, so such a compound's gap is typically 0.6 to 1.1 eV too narrow, and can close."], "caution": "Some of these results are doubtful; see the notes after them.", "values": {"r²SCAN_gap_without_the_coupling_eV": 1.31, "r²SCAN_gap_with_the_coupling_eV": 1.29, "valence_top_at": "Γ", "conduction_bottom_at": "Γ", "valence_spin_splitting_meV": 0, "valence_spin_splitting_coefficient_α_eV_Å": 0.07, "conduction_spin_splitting_meV": 0, "conduction_spin_splitting_coefficient_α_eV_Å": 0.06}, "structure": {"cell": {"a": 5.249, "c": 10.704}, "sites": [["Cu", "4d", 0, 0.5, 0.25], ["Ga", "2a", 0, 0, 0], ["Al", "2b", 0, 0, 0.5], ["S", "8i", 0.2478, 0.2478, 0.3749]], "relaxed_in": "r²SCAN", "starting_structure": "a calculated one from the Alexandria database"}, "ground_state": {"method": "r²SCAN", "program": "dft", "energy_above_hull_meV_per_atom": 13, "magnetic_order": "none"}, "notes_on_the_results": {"notes": ["r²SCAN's gap with the coupling, 1.29 eV, is well under HSE06's with spin–orbit coupling, 2.15, which can make the spin splittings many times too large.", "Without the coupling, neither edge is a threefold level that lies clear of the other bands, so no split-off energy is given.", "Spins at the valence edge: the band's two branches lie within 1 meV of each other. Near Γ they part by 2αk, with a linear coefficient α of 0.07 eV Å across [0 0 1] and next to nothing along it. The two branches carry next to no spin.", "Spins at the conduction edge: the band's two branches lie within 1 meV of each other. Near Γ they part by 2αk, with a linear coefficient α of 0.06 eV Å across [0 0 1] and next to nothing along it. The spins turn the opposite way to k as k goes round the point, in Dresselhaus's pattern. Their component along any one axis makes up at most 50% of their squared length, with each direction of k weighted by its splitting squared. By the same measure, Rashba's pattern makes up 0%.", "The remaining notes are on the crystal's structure and ground state.", "Another structure of this formula, one from the Materials Project in space group I-4, lies 11 meV per atom below the crystal."]}, "run_times": {"this_property": ["r²SCAN+SOC single point with band energies (8 atoms, 75 k-points, with a search for the band edges over many further k-points): 14 s on 16 vCPUs (AMD EPYC)."]}}